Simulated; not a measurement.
{"formula": "Cs2PaNpSe6", "space_group": "Fm-3m", "property": "relaxed structure and formation energy", "method": {"name": "r²SCAN+rVV10", "program": "dft", "known_error": "On compounds of Pa to Cm in our tests, with or without rVV10, it missed over 50 measured formation enthalpies by 0.07 to 0.08 eV per atom and 147 volumes by 2.2% on average."}, "notes": ["A learned potential took the relaxation's first steps, and DFT finished it. No distortion of lower symmetry was looked for, except any that an order of spins or orbitals brings, so the crystal may be unstable against one.", "The values with spin–orbit coupling rest on a further run, with no atom moved and the spins started along c. All the others leave it out. With Pa to Cm we haven't tested the coupling's effect on the formation energy against measurement, and it can differ much between functionals and between programs.", "The hull is built from a list of measured and predicted phases of these elements, in the same method. Most of those were relaxed by a learned potential and then loosely by DFT, which in a few left the potential's cell as it was.", "In our tests the cohesive energies of Th to Cm missed by up to 1 eV per atom.", "The states at the Fermi level are averaged over about 0.1 eV.", "The formation energy is relative to bcc Cs, tetragonal Pa, α-Np and trigonal Se.", "Our list of phases has no other structure of this formula, so none was compared.", "Few compounds of Pa have been made, so a missing competing phase is likelier than usual.", "A partly filled 5f shell has several states in r²SCAN, and a calculation can end in one that is up to 0.1 eV per atom above the lowest, with another gap and another ranking of the magnetic orders.", "The moments on neptunium are the spins alone, without the orbital moment, which opposes the spin and is usually as large or larger. The real moments on neptunium, and their order, may be quite different, or they may vanish.", "Protactinium and neptunium have no stable isotopes, so this crystal is radioactive.", "r²SCAN puts the filled 5f levels of protactinium and neptunium too high and the empty ones too low, which can close a gap.", "r²SCAN+rVV10 can give a metal moments that are too large, or that the real one lacks, and can choose the wrong order."], "caution": "Some of these results are doubtful; see the notes after them.", "structure": {"cell": {"a": 11.005}, "sites": [["Cs", "8c", 0.25, 0.25, 0.25], ["Pa", "4a", 0, 0, 0], ["Np", "4b", 0.5, 0.5, 0.5], ["Se", "24e", 0.2486, 0, 0]], "relaxed_in": "r²SCAN+rVV10", "before_relaxation": {"source": "a calculated one from the Alexandria database", "space_group": "Fm-3m", "cell": {"a": 11.052}, "sites": [["Cs", "8c", 0.25, 0.25, 0.25], ["Pa", "4a", 0, 0, 0], ["Np", "4b", 0.5, 0.5, 0.5], ["Se", "24e", 0.2505, 0, 0]]}}, "values": {"formation_energy_eV_per_atom": -1.52, "energy_above_hull_meV_per_atom": 46, "cohesive_energy_eV_per_atom": 4.47, "band_gap_eV": 0.0, "states_at_fermi_level_per_eV_per_atom": 0.63, "unenhanced_sommerfeld_coefficient_mJ_per_K2_per_mol_of_atoms": 1.48, "density_g_per_cm3": 6.02, "volume_Å3_per_atom": 33.32, "magnetic_order": "antiferromagnetic", "kind_of_order_is_decided_in_this_method": false, "net_moment_μB_per_formula_unit": 0.0, "formation_energy_with_spin_orbit_eV_per_atom": -1.525, "band_gap_with_spin_orbit_eV": 0.0, "states_at_fermi_level_with_spin_orbit_per_eV_per_atom": 0.66, "dimensions_of_bonding": 3, "is_polar": false, "nearest_neighbours_Å": {"Pa–Se": 2.74, "Np–Se": 2.77, "Cs–Se": 3.89}, "neighbours": {"Cs": "12 Se at 3.89 Å [CsSe₁₂ cuboctahedron]", "Pa": "6 Se at 2.74 Å [PaSe₆ octahedron]", "Np": "6 Se at 2.77 Å [NpSe₆ octahedron]", "Se": "1 Pa at 2.74 Å, 1 Np at 2.77 Å and 4 Cs at 3.89 Å"}, "lowest_mixture_of_other_formulas": [{"formula": "CsPaSe3", "space_group": "Pm-3m", "share_of_atoms": 0.5, "formation_energy_eV_per_atom": -1.641, "structure_is_from": "OQMD"}, {"formula": "CsNp2Se5", "space_group": "Cmcm", "share_of_atoms": 0.32, "formation_energy_eV_per_atom": -1.565, "structure_is_by_analogy": true}, {"formula": "Cs2Se3", "space_group": "Cmc2_1", "share_of_atoms": 0.1, "formation_energy_eV_per_atom": -1.013, "structure_is_from": "the Materials Project"}, {"formula": "CsNpSe2", "space_group": "P6_3/mmc", "share_of_atoms": 0.08, "formation_energy_eV_per_atom": -1.803, "structure_is_from": "Alexandria"}], "energy_above_that_mixture_meV_per_atom": 46}, "notes_on_the_results": {"notes": ["Through its 6 Se, Pa shares corners with 6 Np. Through its 6 Se, Np shares corners with 6 Pa. That count leaves out Cs.", "Its orders lie further apart than couplings of spins could put them, mostly by their fillings of the 5f orbitals, so the order is in doubt."]}, "run_times": {"relaxation_and_ground_state": ["The learned potential PET-OMat, first guess at the structure, which DFT may not use (10 atoms): 10 s on 4 vCPUs (Intel Xeon).", "r²SCAN+rVV10 single point, 9 runs (10 atoms): from 29 s (3×3×3 k-mesh, spin-polarised) to 97 s (4×4×4 k-mesh, spin-polarised, light settings) on 4 vCPUs, summing to 8.0 min.", "r²SCAN+rVV10 single point, 9 runs (spin-polarised): from 32 s (20 atoms, 64 k-points, light settings) to 6.7 min (20 atoms, 196 k-points) on 16 vCPUs, summing to 18 min.", "r²SCAN+rVV10 relaxation, 5 runs (spin-polarised): from 54 s (10 atoms, 5×5×5 k-mesh, 5 steps) to 4.2 min (20 atoms, 64 k-points, 4 steps) on 16 vCPUs, summing to 14 min.", "r²SCAN+rVV10 single point with band energies (20 atoms, 196 k-points, bands at 48 k-points, spin-polarised): 3.7 min on 16 vCPUs (Intel Xeon).", "r²SCAN+rVV10 single point with density of states (20 atoms, 32 k-points, 256-point k-mesh for the density of states, spin-polarised): 87 s on 16 vCPUs (Intel Xeon).", "r²SCAN+rVV10+SOC single point with density of states (20 atoms, 32 k-points, 256-point k-mesh for the density of states): 21 min on 16 vCPUs (AMD EPYC).", "Together these used 16 vCPU-hours."]}}